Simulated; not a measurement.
{"formula": "Nb5Ga3", "space_group": "I4/mcm", "property": "relaxed structure and ground state", "method": {"name": "r²SCAN0", "program": "dft", "in_general": "The crystal is relaxed with density functional theory in a plane-wave PAW code, using r²SCAN0, a hybrid of r²SCAN with a quarter of exact exchange, with spin. DFT starts from a learned potential's guess (PET-MAD or PET-OMat) where that lies near the starting structure, and from the starting structure too where the guess goes far. A few collinear magnetic orders are tried wherever a moment survives, and the relaxation keeps the starting symmetry unless such an order lowers it. All this is at 0 K, for perfectly ordered crystals, without zero-point energy, spin–orbit coupling, a Hubbard U or long-range dispersion forces. Here r²SCAN relaxes each crystal first and searches its magnetic orders. r²SCAN0 then relaxes it again on a coarser k-mesh, and its energy is corrected to the usual mesh by the change that r²SCAN shows between the two. In HSE06, where we tested it, that leaves an error of about 2 meV per atom in an insulator, and up to 20 in a metal. Where both functionals give a crystal no moments and a gap of over 0.15 eV, and r²SCAN shows that the coarser mesh displaces its structure, that is corrected in the same way."}, "notes": ["r²SCAN0 began from r²SCAN's result, and ran on a coarser k-mesh. Its energy is corrected to the usual mesh by the change that r²SCAN shows between the two, which in a metal leaves it uncertain by 5 to 20 meV per atom."], "structure": {"cell": {"a": 10.291, "c": 5.021}, "sites": [["Nb", "4b", 0, 0.5, 0.25], ["Nb", "16k", 0.0747, 0.2203, 0], ["Ga", "4a", 0, 0, 0.25], ["Ga", "8h", 0.1657, 0.6657, 0]], "relaxed_in": "r²SCAN0", "starting_structure": "a calculated one from the Alexandria database", "before_relaxation": {"space_group": "I4/mcm", "cell": {"a": 10.311, "c": 5.068}, "sites": [["Nb", "4b", 0, 0.5, 0.25], ["Nb", "16k", 0.0754, 0.2207, 0], ["Ga", "4a", 0, 0, 0.25], ["Ga", "8h", 0.1652, 0.6652, 0]]}}, "values": {"volume_Å3_per_atom": 16.62, "density_g_per_cm3": 8.41, "formation_energy_eV_per_atom": -0.522, "band_gap_eV": 0.0, "magnetic_order": "none"}, "notes_on_the_results": {"notes": ["Relaxed Nb₅Ga₃: space group I4/mcm, 16 atoms in the primitive cell, 16.62 Å³ per atom, 8.41 g/cm³", "Neighbours: Nb1 has 10 Nb (2 at 2.51 and 8 at 3.23 Å) and 4 Ga at 2.72 Å. Nb2 has 6 Ga at 2.70 to 2.93 Å and 9 Nb at 2.94 to 3.39 Å. Ga1 has 2 Ga at 2.51 Å and 8 Nb at 2.70 Å. Ga2 has 10 Nb at 2.72 to 2.93 Å.", "Formation energy: −0.522 eV per atom, from bcc Nb (space group Im-3m) and α-Ga (space group Cmce).", "Magnetism: no moments. No lower state with moments came from a search in r²SCAN, or from a start with high spins in r²SCAN0.", "r²SCAN had relaxed the crystal to 16.81 Å³ per atom.", "Band gap (r²SCAN0): none, so it is a metal."]}, "run_times": {"this_calculation": ["The learned potential PET-MAD, first guess at the structure, which DFT may not use (16 atoms): 9 s on 4 vCPUs (Intel Xeon).", "r²SCAN single point, 8 runs (16 atoms): from 7 s (45 k-points) to 20 s (160 k-points, spin-polarised, light settings) on 4 vCPUs (AMD EPYC), summing to 2.1 min.", "r²SCAN single point, 5 runs (spin-polarised, light settings): from 10 s to 19 s (both of those: 16 atoms, 160 k-points) on 16 vCPUs (AMD EPYC), summing to 76 s.", "r²SCAN relaxation (16 atoms, 160 k-points, 5 steps): 42 s on 16 vCPUs (Intel Xeon).", "r²SCAN0 single point, 3 runs (16 atoms, 45 k-points): from 87 s to 20 min (spin-polarised) on 16 vCPUs, summing to 26 min.", "r²SCAN0 relaxation (16 atoms, 45 k-points, 5 steps): 6.3 min on 16 vCPUs (Intel Xeon).", "Together these used 9.4 vCPU-hours."]}}